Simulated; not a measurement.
{"formula": "Nb3Co2Si", "space_group": "Fd-3m", "property": "shifts of the vibrations at Γ with pressure", "method": {"name": "harmonic modes at Γ, from force constants by displacements in r²SCAN, in cells with 2% less and more volume, with the shape and atoms relaxed, in the same magnetic order", "program": "The DFT code, with our own scripts for the modes and their slopes", "known_error": "In our only test on a metal, Sb, the slope was nearly twice the measured one, while in 14 insulators without moments, half of 62 measured slopes, all under 10 cm⁻¹ per GPa, were met within 0.4."}, "notes": ["A Grüneisen parameter is −d ln ν/d ln V, and a slope is that times the frequency over the bulk modulus, both at zero pressure and 0 K.", "In our tests, two codes' Grüneisen parameters differed by up to 0.15 for lines above 170 cm⁻¹, and mostly by up to 0.4 for those from 90 to 150, and none under 90 was compared. For a line near 90 cm⁻¹ that pressure softens fast, they were −5.9 and −4.4.", "In our tests on 20 non-magnetic metals in r²SCAN, 1.5 times the k-points along each axis changed the highest line's Grüneisen parameter by 3% or less in 18, and by 10 and 14% in the other two.", "The k-points can move a metal's low modes far: in our tests a denser mesh raised one by half in one metal, and made a large imaginary one real in another.", "The remaining notes are on the crystal's structure and ground state.", "r²SCAN puts the magnetic metals Cr, Fe and Co too low in energy beside many of their compounds, so one that has been made can seem unstable, most of all where that element is among its competing phases.", "r²SCAN can give a metal moments that are too large, or that the real one lacks, and can choose the wrong order."], "caution": "Some of these results are doubtful; see the notes after them.", "structure": {"origin_choice": 2, "cell": {"a": 11.143}, "sites": [["Nb", "48f", 0.4234, 0.125, 0.125], ["Co", "32e", 0.2057, 0.2057, 0.2057], ["Si", "16c", 0, 0, 0]], "relaxed_in": "r²SCAN", "starting_structure": "a calculated one from the Materials Project"}, "values": {"highest_mode_slope_cm-1_per_GPa": 3.2, "highest_mode_gruneisen_parameter": 1.59, "least_gruneisen_parameter_of_modes_from_50_cm-1": -0.4, "modes": [{"frequency_cm-1": 56, "symmetry": "T1g", "allowed_in": "neither Raman nor infrared", "gruneisen_parameter": -0.4, "slope_cm-1_per_GPa": -0.1, "kinetic_energy_and_motion": "Nb 97%"}, {"frequency_cm-1": 109, "symmetry": "Eu", "allowed_in": "neither Raman nor infrared", "gruneisen_parameter": 1.8, "slope_cm-1_per_GPa": 1.0, "kinetic_energy_and_motion": "Nb 90%"}, {"frequency_cm-1": 125, "symmetry": "Eg", "allowed_in": "Raman", "gruneisen_parameter": 0.7, "slope_cm-1_per_GPa": 0.4, "kinetic_energy_and_motion": "Nb 91%"}, {"frequency_cm-1": 131, "symmetry": "T2u", "allowed_in": "neither Raman nor infrared", "gruneisen_parameter": 1.3, "slope_cm-1_per_GPa": 0.8, "kinetic_energy_and_motion": "Nb 91%"}, {"frequency_cm-1": 134, "symmetry": "T1u", "allowed_in": "infrared", "gruneisen_parameter": 1.6, "slope_cm-1_per_GPa": 1.1, "kinetic_energy_and_motion": "Nb 84%"}, {"frequency_cm-1": 137, "symmetry": "T2g", "allowed_in": "Raman", "gruneisen_parameter": 1.4, "slope_cm-1_per_GPa": 1.0, "kinetic_energy_and_motion": "Nb 61%, Co 39%"}, {"frequency_cm-1": 147, "symmetry": "A2u", "allowed_in": "neither Raman nor infrared", "gruneisen_parameter": 5.8, "slope_cm-1_per_GPa": 4.2, "kinetic_energy_and_motion": "Nb 84%"}, {"frequency_cm-1": 153, "symmetry": "T1u", "allowed_in": "infrared", "gruneisen_parameter": 1.6, "slope_cm-1_per_GPa": 1.2, "kinetic_energy_and_motion": "Nb 78%, Co 21%"}, {"frequency_cm-1": 158, "symmetry": "T1g", "allowed_in": "neither Raman nor infrared", "gruneisen_parameter": 1.1, "slope_cm-1_per_GPa": 0.8, "kinetic_energy_and_motion": "Nb 80%, Co 20%"}, {"frequency_cm-1": 160, "symmetry": "T2g", "allowed_in": "Raman", "gruneisen_parameter": 1.7, "slope_cm-1_per_GPa": 1.4, "kinetic_energy_and_motion": "Nb 85%"}, {"frequency_cm-1": 169, "symmetry": "A1g", "allowed_in": "Raman", "gruneisen_parameter": 2.5, "slope_cm-1_per_GPa": 2.1, "kinetic_energy_and_motion": "Nb 99%"}, {"frequency_cm-1": 192, "symmetry": "T2u", "allowed_in": "neither Raman nor infrared", "gruneisen_parameter": 1.43, "slope_cm-1_per_GPa": 1.4, "kinetic_energy_and_motion": "Nb 61%, Co 39%"}, {"frequency_cm-1": 193, "symmetry": "T2g", "allowed_in": "Raman", "gruneisen_parameter": 1.73, "slope_cm-1_per_GPa": 1.6, "kinetic_energy_and_motion": "Nb 75%, Co 25%"}, {"frequency_cm-1": 197, "symmetry": "T1u", "allowed_in": "infrared", "gruneisen_parameter": 1.33, "slope_cm-1_per_GPa": 1.3, "kinetic_energy_and_motion": "Co 60%, Nb 22%, Si 17%"}, {"frequency_cm-1": 213, "symmetry": "T2u", "allowed_in": "neither Raman nor infrared", "gruneisen_parameter": 1.77, "slope_cm-1_per_GPa": 1.9, "kinetic_energy_and_motion": "Co 49%, Nb 41%"}, {"frequency_cm-1": 215, "symmetry": "Eu", "allowed_in": "neither Raman nor infrared", "gruneisen_parameter": 1.14, "slope_cm-1_per_GPa": 1.2, "kinetic_energy_and_motion": "Co 84%"}, {"frequency_cm-1": 220, "symmetry": "T1g", "allowed_in": "neither Raman nor infrared", "gruneisen_parameter": 1.93, "slope_cm-1_per_GPa": 2.1, "kinetic_energy_and_motion": "Co 77%, Nb 23%"}, {"frequency_cm-1": 230, "symmetry": "T1u", "allowed_in": "infrared", "gruneisen_parameter": 2.07, "slope_cm-1_per_GPa": 2.4, "kinetic_energy_and_motion": "Co 54%, Nb 43%"}, {"frequency_cm-1": 239, "symmetry": "A2u", "allowed_in": "neither Raman nor infrared", "gruneisen_parameter": 4.01, "slope_cm-1_per_GPa": 4.8, "kinetic_energy_and_motion": "Si 71%, Co 28%; stretches Co–Si"}, {"frequency_cm-1": 240, "symmetry": "T2g", "allowed_in": "Raman", "gruneisen_parameter": 2.2, "slope_cm-1_per_GPa": 2.6, "kinetic_energy_and_motion": "Nb 73%, Co 27%"}, {"frequency_cm-1": 247, "symmetry": "Eg", "allowed_in": "Raman", "gruneisen_parameter": 1.59, "slope_cm-1_per_GPa": 1.9, "kinetic_energy_and_motion": "Co 91%"}, {"frequency_cm-1": 260, "symmetry": "T2g", "allowed_in": "Raman", "gruneisen_parameter": 1.49, "slope_cm-1_per_GPa": 1.9, "kinetic_energy_and_motion": "Co 94%"}, {"frequency_cm-1": 274, "symmetry": "A1g", "allowed_in": "Raman", "gruneisen_parameter": 1.63, "slope_cm-1_per_GPa": 2.2, "kinetic_energy_and_motion": "Co 99%"}, {"frequency_cm-1": 284, "symmetry": "A2u", "allowed_in": "neither Raman nor infrared", "gruneisen_parameter": 2.51, "slope_cm-1_per_GPa": 3.5, "kinetic_energy_and_motion": "Co 65%, Si 20%; stretches Co–Si"}, {"frequency_cm-1": 355, "symmetry": "T1u", "allowed_in": "infrared", "gruneisen_parameter": 1.42, "slope_cm-1_per_GPa": 2.5, "kinetic_energy_and_motion": "Si 92%; stretches Co–Si"}, {"frequency_cm-1": 364, "symmetry": "T2u", "allowed_in": "neither Raman nor infrared", "gruneisen_parameter": 1.55, "slope_cm-1_per_GPa": 2.8, "kinetic_energy_and_motion": "Si 84%; stretches Co–Si"}, {"frequency_cm-1": 371, "symmetry": "Eu", "allowed_in": "neither Raman nor infrared", "gruneisen_parameter": 1.55, "slope_cm-1_per_GPa": 2.9, "kinetic_energy_and_motion": "Si 77%, Co 16%; stretches Co–Si"}, {"frequency_cm-1": 402, "symmetry": "T1u", "allowed_in": "infrared", "gruneisen_parameter": 1.59, "slope_cm-1_per_GPa": 3.2, "kinetic_energy_and_motion": "Si 78%, Co 21%; stretches Co–Si"}], "bulk_modulus_GPa": 202}, "ground_state": {"method": "r²SCAN", "program": "dft", "energy_above_hull_meV_per_atom": 64, "magnetic_order": "ferromagnetic"}, "notes_on_the_results": {"notes": ["In frozen waves, with the same functional and other k-points, the mode nearest to the one at 284 cm⁻¹ lies at 272, so that frequency is doubtful.", "If it's really a metal, free electrons largely hide the infrared lines.", "A separate calculation of its harmonic spectrum, by frozen waves, found no imaginary mode at its own wavevectors."]}, "run_times": {"this_property": ["r²SCAN relaxation in a fixed cell, 3 runs (24 atoms, 7×7×7 k-mesh, spin-polarised): from 37 s (3 steps) to 49 s (4 steps) on 16 vCPUs (AMD EPYC), summing to 2.1 min.", "r²SCAN finite-difference Γ-point phonons with their ground state, 3 runs (24 atoms, 7×7×7 k-mesh, spin-polarised): 15 to 36 min each on 16 vCPUs, summing to 83 min.", "Together these used 23 vCPU-hours."]}}